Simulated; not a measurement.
{"formula": "ZnCr2Te4", "space_group": "Fd-3m", "property": "surface energy and work function", "of": {"face": "(1 0 0)", "terminations": ["2 Te, with 2 Cr at 0.10 Å beneath it as cut", "Zn, with 2 Te at 1.31 Å beneath it as cut"]}, "method": {"name": "r²SCAN+rVV10 on a slab", "program": "dft", "known_error": "In our r²SCAN tests on four faces of Fe and Ni, work functions were 0.25 to 1.0 eV too low, and Fe's mean surface energy matched measurement; other magnets' are untested."}, "notes": ["The slab was started in the crystal's magnetic order, and no other was tried at the face.", "The surface stress is rough: in our test on one face of a metal, it went from 0.8 to 1.9 N/m with the mesh and the thickness.", "The moments are sizes, for each element's outermost atoms, however deep those lie. Each is within a sphere whose radius is about 0.4 of its atom's shortest bond, so a change in that bond at the face changes the value by that alone.", "The cut breaks 6.2 Cr–Te (2.74 Å) and 3.1 Zn–Te (2.64 Å) bonds per nm², for the two new faces together.", "The slab's two sides differ, so its energy and stress are their means, and any pair of numbers is in the order of the terminations.", "The slab is bare and stoichiometric. A learned potential (PET-OMat) chose its cut and starting positions, from which r²SCAN+rVV10 relaxed it, with its middle held. A reconstruction may have been missed, and no other thickness was tried.", "The values leave out spin–orbit coupling.", "The remaining notes are on the crystal's structure and ground state.", "r²SCAN+rVV10 can give a metal moments that are too large, or that the real one lacks, and can choose the wrong order."], "caution": "Some of these results are doubtful; see the notes after them.", "values": {"mean_surface_energy_J_per_m2": 0.66, "work_function_eV": [5.15, 4.82], "mean_tensile_surface_stress_averaged_over_directions_N_per_m": 0.4, "outer_atoms_move_out_from_slab_middle_A": [{"Te": 0.1}, {"Zn": -2.25}], "moment_within_spheres_of_topmost_atoms_μB": [{"Cr": 3.14}, {"Cr": 3.22}], "their_moment_within_spheres_in_the_crystal_μB": [{"Cr": 3.11}, {"Cr": 3.11}]}, "structure": {"origin_choice": 2, "cell": {"a": 11.343}, "sites": [["Zn", "8a", 0.125, 0.125, 0.125], ["Cr", "16d", 0.5, 0.5, 0.5], ["Te", "32e", 0.2592, 0.2592, 0.2592]], "relaxed_in": "r²SCAN+rVV10", "starting_structure": "a calculated one, made by putting other elements into a structure from the Materials Project or the Crystallography Open Database and relaxing it with the learned potential PET-OMat", "slab": {"atoms": 28, "thickness_A": 11.3, "surface_cell": {"a": 8.02, "b": 8.02, "gamma": 90.0}}}, "ground_state": {"method": "r²SCAN+rVV10", "program": "dft", "energy_above_hull_meV_per_atom": 0, "magnetic_order": "ferromagnetic"}, "notes_on_the_results": {"notes": ["Relaxing forms new Zn–Te bonds of 2.81 Å in place of severed ones.", "It moves Zn atoms by up to 2.3 Å, so the values are of a face that has rearranged, and may no longer end as it was cut.", "The remaining notes are on the crystal's structure and ground state.", "The ground state's bands, in r²SCAN+rVV10, touch or overlap only slightly, and that functional can close a real gap.", "Spin–orbit coupling takes the ground state's density of states at the Fermi level from 0.02 to 0.11 per eV per atom."]}, "run_times": {"this_property": ["The learned potential PET-OMat, first guess at the structure, which DFT may not use (14 atoms): 9 s on 4 vCPUs (Intel Xeon).", "The learned potential PET-OMat, screening and relaxations of candidate slabs, 3 runs (at most 96 atoms): from 73 s (1 face) to 3.6 min (8 faces) on 16 vCPUs, summing to 6.3 min.", "r²SCAN+rVV10 relaxation in a fixed cell, 5 runs (spin-polarised, cell with vacuum): from 57 s (28 atoms, 25 k-points, 5 steps) to 5.1 min (42 atoms, 20 k-points, 6 steps) on 16 vCPUs (AMD EPYC), summing to 12 min.", "r²SCAN+rVV10 single point, 9 runs (spin-polarised): from 49 s (28 atoms, 49 k-points, cell with vacuum) to 6.4 min (28 atoms, 280 k-points) on 16 vCPUs (AMD EPYC), summing to 20 min.", "Together these used 10 vCPU-hours.", "These runs were for 5 cuts of its faces together."]}}